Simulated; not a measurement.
{"formula": "LiSm2FeO6", "space_group": "R-3", "property": "effective masses", "method": {"name": "r²SCAN+U without spin–orbit coupling or phonons, as the bare bands' conductivity masses, averaged over each edge's carriers at 300 K", "program": "Our DFT code and BoltzTraP2 26.3.1"}, "notes": ["A carrier's mass is the harmonic mean over directions.", "The distance to the next band is the least at one k-point, among the states within 0.1 eV of the edge.", "The masses are averaged over magnetic domains.", "Real 4f levels, which are left out, can lie within the gap, and then take the place of a band edge.", "The moments are held in their order, which a real crystal may have lost at 300 K. Another order, even of nearly the same energy, can halve or double a heavy mass.", "These masses can depend strongly on the U, and with the same U two codes differed by a quarter in one of our tests. Real carriers in such a crystal may hop as small polarons, which are left out.", "The remaining notes are on the crystal's structure and ground state.", "Sm is calculated as trivalent, with its 4f electrons held in the core, so their moment and levels are left out. Its PAW file is pslibrary's, regenerated with an added f projector that was set by agreement with VASP.", "Sm's empty 4f level may really lie below the conduction band, and narrow the gap.", "In our tests on oxides, the gap in r²SCAN with a U missed measured ones by 0.5 eV on average, and was about as often too wide as too narrow.", "r²SCAN+U can choose the wrong magnetic order, or give one to a crystal that really has none."], "caution": "Some of these results are doubtful; see the notes after them.", "values": {"electron_mass_mₑ": 3.4, "electron_masses_by_direction_mₑ": {"in the ab plane": 5.1, "along c": 2.0}, "electron_density_of_states_mass_mₑ": 4.7, "effective_density_of_conduction_states_at_300_K_per_cm3": 2.6e+20, "distance_to_the_next_conduction_band_of_its_spin_eV": 0.09, "hole_mass_mₑ": 1.6, "hole_masses_by_direction_mₑ": {"in the ab plane": 3.3, "along c": 0.78}, "hole_density_of_states_mass_mₑ": 2.0, "effective_density_of_valence_states_at_300_K_per_cm3": 7e+19, "distance_to_the_next_valence_band_of_its_spin_eV": 0.23}, "structure": {"cell": {"a": 5.408, "c": 12.647}, "sites": [["Li", "3a", 0, 0, 0], ["Sm", "6c", 0, 0, 0.2503], ["Fe", "3b", 0, 0, 0.5], ["O", "18f", 0.0192, 0.439, 0.2489]], "relaxed_in": "r²SCAN+U (U = 2.5 eV on Fe)", "starting_structure": "a guess, made by putting other elements into another crystal's structure, and relaxing or resizing it with learned potentials"}, "ground_state": {"method": "r²SCAN+U", "program": "our DFT code", "energy_above_hull_meV_per_atom": 8, "magnetic_order_without_4f_moments": "antiferromagnetic"}, "notes_on_the_results": {"notes": ["The magnetic cell is twice as large as the crystal's primitive cell. That folds the bands, so the next band can be the same one, brought from another wavevector."], "on_the_method": {"known_error": "We have no test on magnets or on bands as narrow as its electrons', whose masses depend strongly on the functional and the U, and whose real carriers often hop as small polarons."}}, "run_times": {"this_property": ["Our DFT code, r²SCAN+U single point with band energies, 5 runs (20 atoms, 216 k-points, spin-polarised): from 44 s (bands at 262 k-points) to 68 s (bands at 305 k-points) on 16 vCPUs (Intel Xeon), summing to 4.7 min.", "BoltzTraP2, band interpolation and Boltzmann transport (20 atoms, 22 bands, 649 irreducible k-points): 16 s on 4 vCPUs (Intel Xeon).", "Together these used 76 vCPU-minutes."]}}